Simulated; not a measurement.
{"formula": "IrAsS", "space_group": "Pmn2_1", "property": "band gap", "method": {"name": "HSE06, without phonons or spin–orbit coupling, but for the values that name the coupling", "program": "dft", "known_error": "In our tests on nine compounds of Pd, Pt or Ir without moments, none an oxide, fluoride or chloride, HSE06 missed the measured gap by 0.3 eV on average, either way."}, "notes": ["In our tests on eight semiconductors of Ru or Ir, HSE06's gaps were 0.3 eV wider than measured on average, and r²SCAN's were the nearer in six.", "HSE06's band edges were sought on its k-mesh, at points where the ground state's bands lie at or near their edges, and where its own levels pointed to a narrower gap. So a place that symmetry doesn't fix is usually taken from those bands, and is only rough.", "The change that spin–orbit coupling makes to the gap is from HSE06 made self-consistent with it.", "Coordinates of k are in the reciprocal axes of the conventional cell."], "values": {"band_gap_eV": 1.73, "gap_type": "indirect", "valence_top_at": "near k = (0, 0.42, 0)", "conduction_bottom_at": "zone-boundary point k = (0.5, 0, 0.5)", "least_direct_gap_eV": 2.31, "least_direct_gap_at": "near k = (0.12, 0.48, 0)", "band_gap_with_spin_orbit_eV": 1.62, "least_direct_gap_with_spin_orbit_eV": 2.19}, "structure": {"cell": {"a": 3.707, "b": 4.712, "c": 5.813}, "sites": [["Ir", "2a", 0, 0.246, 0], ["As", "2a", 0, 0.4565, 0.3793], ["S", "2a", 0, 0.0562, 0.6189]], "relaxed_in": "r²SCAN", "starting_structure": "a calculated one from the Open Quantum Materials Database"}, "ground_state": {"method": "r²SCAN", "program": "dft", "energy_above_hull_meV_per_atom": 39, "band_gap_eV": 1.13, "band_gap_with_spin_orbit_eV": 1.05, "magnetic_order": "none"}, "notes_on_the_results": {"notes": ["The remaining notes are on the crystal's structure and ground state.", "The crystal lies 39 meV per atom above another structure of this formula, one built by analogy with a form of IrSbS, in space group Pca2_1."]}, "run_times": {"this_property": ["HSE06 single point with band energies, 2 runs (6 atoms): 10 s (54 k-points, bands at 3 k-points) and 21 s (180 k-points, bands at 8 k-points) on 16 vCPUs (AMD EPYC).", "HSE06+SOC single point with band energies (6 atoms, 54 k-points, bands at 3 k-points): 46 s on 16 vCPUs (AMD EPYC).", "Together these used 21 vCPU-minutes."]}}